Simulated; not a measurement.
{"formula": "FeTaNbO6", "space_group": "P4_2nm", "property": "refractive index and optical absorption", "method": {"name": "r²SCAN+U by independent particles, moved to HSE06's gap, without excitons, local fields, phonons or spin–orbit coupling", "program": "dft", "known_error": "We have no test on magnets, and in our tests on 54 other crystals with direct gaps over 1.2 eV, it missed the refractive index measured below the gap by 3% on average."}, "notes": ["In a magnet one shift for all transitions is crude, and those within an ion's own shell, which colour many such crystals, are missing.", "The onsets share the error of HSE06's gap. In our tests on 44 magnetic insulators of 3d metals, HSE06 missed the measured gap, mostly an edge of absorption, by 0.7 eV on average, and was usually too wide.", "The remaining notes are on the crystal's structure and ground state.", "In our tests on oxides, the gap in r²SCAN with a U missed measured ones by 0.5 eV on average, and was about as often too wide as too narrow.", "r²SCAN+U can choose the wrong magnetic order, or give one to a crystal that really has none."], "structure": {"cell": {"a": 4.773, "c": 9.19}, "sites": [["Fe", "2a", 0, 0, 0], ["Ta", "2a", 0, 0, 0.3318], ["Nb", "2a", 0, 0, 0.6706], ["O", "4c", 0.1887, 0.1887, 0.5], ["O", "4c", 0.2065, 0.2065, 0.1801], ["O", "4c", 0.2071, 0.2071, 0.821]], "relaxed_in": "r²SCAN+U (U = 2.5 eV on Fe)", "starting_structure": "a calculated one from the Alexandria database"}, "values": {"refractive_index_at_long_wavelengths": 2.34, "electronic_permittivity": 5.46, "refractive_index_at_589_nm": 2.48, "refractive_index_at_589_nm_by_polarisation": {"across c": 2.43, "along c": 2.57}, "birefringence_at_long_wavelengths": 0.085, "birefringence_at_589_nm": 0.137, "abbe_number": null, "onset_of_direct_absorption_at_1_per_μm_eV": 2.57, "onset_above_band_gap_eV": 0.43, "onset_of_direct_absorption_at_10_per_μm_eV": 3.63, "direct_absorption_at_589_nm_per_μm": 0, "efficiency_of_an_ideal_solar_cell_0.5_μm_thick_by_direct_absorption_percent": 10.6}, "ground_state": {"method": "r²SCAN+U", "program": "dft", "energy_above_hull_meV_per_atom": 12, "magnetic_order": "antiferromagnetic"}, "notes_on_the_results": {"notes": ["Every transition is moved up by 0.47 eV, which makes the least direct gap 2.18 eV, as in HSE06. The band gap in HSE06 is 2.14 eV, and without phonons nothing is absorbed between the two.", "The transition across r²SCAN+U's least direct gap is forbidden or nearly so: its Kane energy 2|p|²/m is under 0.01 eV. The first transition at that point whose mean Kane energy is 1 eV or more lies 1.90 eV higher.", "Direct absorption that is under 1 per μm, but can still matter in a thick piece, begins at the least direct gap of 2.18 eV.", "Some polarisation reaches 1 per μm at 2.41 eV, and at 2.84 eV all of them do, a spread of 0.42 eV. By axis, it is first reached at 2.82 eV across c and 2.41 eV along c.", "Up to 9 eV, the mean ε₂, smoothed by 0.1 eV, has peaks of 0.98 at 2.8 eV, 7.7 at 5.1 eV and 5.5 at 6.7 eV.", "The mean index rises by 0.1715 from 656 to 486 nm, for an Abbe number of 8.6, which doesn't count, since the crystal absorbs at or near those wavelengths.", "Sunlight (AM1.5G) offers 11.6 mA/cm² above the band gap of 2.14 eV, of which a film 500 nm thick on a mirror, with no reflection at its front, absorbs 6.3. With only the radiative loss of a perfect absorber with that gap, a film's efficiency would be 10.6%."]}, "run_times": {"this_property": ["HSE06 single point with band energies, 2 runs (36 atoms, 45 k-points, bands at 10 k-points, spin-polarised): 2.0 to 2.5 min each on 32 vCPUs (AMD EPYC).", "PBEsol+U single point, 2 runs (36 atoms, 12 k-points, spin-polarised): 22 to 23 s each on 4 vCPUs (AMD EPYC).", "PBEsol+U search for the lowest filling of the orbitals (36 atoms, 12 k-points, spin-polarised, light settings): 2.8 min on 4 vCPUs (AMD EPYC).", "r²SCAN+U single point with independent-particle optics (36 atoms, 96 k-points, 312 bands, k·p interpolation between the k-points, spin-polarised): 4.3 min on 16 vCPUs (AMD EPYC).", "r²SCAN+U single point with independent-particle optics (36 atoms, 96 k-points, 1 k-point for the optics, 109 empty bands, spin-polarised): 2.2 min on 16 vCPUs (AMD EPYC).", "Together these used 4.4 vCPU-hours."]}}